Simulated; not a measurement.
{"formula": "Zn3MoN4", "space_group": "Pmn2_1", "property": "elastic stiffness", "method": {"name": "r²SCAN, from the stresses under strains of about 1% with the atoms relaxed, at 0 K", "program": "dft", "known_error": "In our tests of r²SCAN on semiconductors and insulators without moments, the bulk modulus was typically 6% from the measured one (167 crystals), and the shear modulus 4%, mostly too high (57)."}, "notes": ["The constants are the independent ones, in Voigt's notation, with x along a and y in the plane of a and b.", "The first three moduli are a polycrystal's, as Hill's means of Reuss's and Voigt's bounds, and they give the sound speeds and the Debye temperature. The hydrostatic bulk modulus is a single crystal's, in the limit of zero pressure. The minimum conductivity is Cahill's estimate of what vibrations alone would carry in the same solid fully disordered, at high temperature, and isn't the crystal's.", "An elastically stable crystal can still have unstable vibrations.", "The remaining notes are on the crystal's structure and ground state.", "The gap in r²SCAN is typically 20 to 30% too narrow, by our tests."], "structure": {"cell": {"a": 6.499, "b": 5.623, "c": 5.296}, "sites": [["Zn", "2a", 0, 0.1669, 0], ["Zn", "4b", 0.2486, 0.3323, 0.4989], ["Mo", "2a", 0, 0.8299, 0.5], ["N", "2a", 0, 0.1429, 0.6162], ["N", "2a", 0, 0.8289, 0.1504], ["N", "4b", 0.2368, 0.6735, 0.6157]], "relaxed_in": "r²SCAN", "starting_structure": "a calculated one from the Materials Project"}, "values": {"bulk_modulus_GPa": 160, "shear_modulus_GPa": 64.2, "young_modulus_GPa": 170, "poisson_ratio": 0.32, "elastically_stable": true, "elastic_constants_GPa": {"C11": 252, "C12": 123, "C13": 106, "C22": 249, "C23": 106, "C33": 273, "C44": 57.3, "C55": 58.8, "C66": 61.6}, "density_g_per_cm3": 5.97, "hydrostatic_bulk_modulus_GPa": 160, "bulk_modulus_bounds_GPa": [160, 160], "shear_modulus_bounds_GPa": [63.7, 64.8], "universal_anisotropy_index": 0.09, "bulk_over_shear_modulus": 2.5, "young_moduli_along_x_y_z_GPa": [178, 176, 213], "linear_compressibilities_along_x_y_z_per_TPa": [2.07, 2.14, 2.03], "longitudinal_sound_speed_km_per_s": 6.42, "transverse_sound_speed_km_per_s": 3.28, "mean_sound_speed_km_per_s": 3.67, "debye_temperature_K": 476, "minimum_lattice_thermal_conductivity_W_per_m_K": 1.4}, "ground_state": {"method": "r²SCAN", "program": "dft", "energy_above_hull_meV_per_atom": 0, "magnetic_order": "none"}, "run_times": {"this_property": ["r²SCAN relaxation in a fixed cell for the elastic constants, 7 runs (16 atoms, 96 k-points): from 11 s (2 steps) to 43 s (5 steps) on 16 vCPUs, summing to 3.7 min."]}}